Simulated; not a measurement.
{"material": "amorphous SiO₂/largely crystalline HfO₂ with an oxide layer of 50% Na and 50% Ti", "family": "dipole layers between amorphous silica and largely crystalline hafnia", "design": {"dopant": "Ti", "codopant": "Na", "share": 50}, "added_cations_1e14_per_cm2": {"Na": 3.63, "Ti": 3.63}, "method": "Learned potentials made this structure. NEP89 quenched the two films, and PET-MAD relaxed them, and then, with every mass set to 25 u, melted the middle of the stack at 5000 K, held it at 3200 K for 4.5 ps, cooled it to 1400 K in 9 ps and then to 100 K, and relaxed it. r²SCAN at 500 eV (PAW, Γ point, dipole correction) then relaxed it for up to 12 steps, towards 0.12 eV/Å. Atoms tagged 0 stayed where the potentials put them, and those tagged 2 moved as one body. The undoped stacks' and crystalline oxides' values were calculated beforehand in the DFT code, with the same PAW files. A threshold shift is the vacuum step of a blank, which is the same stack with a layer of HfO₂, less this stack's.", "check_against_measurements": "This method missed its check: for six elements, differences between mean shifts were 0.32 V off, where 0.25 was allowed and predicting no change gives 0.44. That supports a large change's direction, and not its size. The other quantities are unchecked. No measured shift was compared for Na. Measured with Ti alone, in other stacks: about +0.25 V for 1 nm of its oxide (Maeng et al., Applied Physics Letters 96, 082905, 2010).", "limits": "There is no silicon channel, gate metal or fixed charge, and the layer was put at the interface by hand. The potentials have no explicit long-range electrostatics. PET-MAD's energies favour large dipoles more than r²SCAN's do, so it probably exaggerates differences between layers. The slab's free faces can set its gap. The melt's height is fixed by an assumed volume for each oxide, which the added thickness mostly repeats.", "note": "This is one small glass. Its step scatters from glass to glass by 0.6 to 1.2 V, depending on the layer, so only the mean of many is a prediction. A state's shares are as the DFT code divides it among the atoms, and another division would give other shares.", "zero_of_the_shifts": "The blank only adds HfO₂ to HfO₂, which should shift nothing, yet its vacuum step lies 0.26 ± 0.05 V from that of the stack with no layer, for an unknown cause. So the zero of these shifts is unsure by about that much, and those from the blank were mostly more negative than the measured ones.", "threshold_shift_of_all_cells_V": {"mean": -0.97, "standard_error": 0.075, "cells": 127, "mean_from_the_stack_with_no_layer": -0.704}, "r2SCAN": {"vacuum_step_hafnia_less_silica_eV": -1.222, "slab_gap_eV": 3.622, "highest_filled_state_shares": {"Si": 0.01, "O": 0.93, "Hf": 0.02, "Ti": 0.03, "Na": 0.01}, "lowest_empty_state_shares": {"Si": 0.0, "O": 0.2, "Hf": 0.03, "Ti": 0.76, "Na": 0.0}, "threshold_shift_V": -0.044, "largest_force_left_eV_per_angstrom": 0.072, "dopants": {"Na": {"effective_coordination_number": 4.39, "oxygen_bond_angstrom": 2.378, "share_of_its_oxygens_on_Si": 0.59, "share_of_its_oxygens_on_Hf": 0.29}, "Ti": {"effective_coordination_number": 4.12, "oxygen_bond_angstrom": 1.844, "share_of_its_oxygens_on_Si": 0.33, "share_of_its_oxygens_on_Hf": 0.47}}, "Si_O_Si_bridges": 46, "oxygens_on_one_Si": 5, "O_O_bonds": 0}, "structure_from_the_learned_potentials": {"cell_angstrom": [10.5, 10.5, 29.0], "elements": "Si O Si O O O O O O Si O O Si O O O Si O O O Si O O O Si O O O O O Si O Si Si Si Si Si Si O O O O O Si Si O O O Si O O Si O Si Si O O Si O Si O O O O Si O O O O O Si O O O O Hf O O O O Hf O O Hf O Hf Hf O O O O O Hf O Hf O Hf O Hf Hf Hf O Hf O Hf O Hf O Hf O O Hf O O Hf O Hf O O O O O O Hf Hf Hf Hf O O O O Hf O O O O O O O O O Hf O O O O O Ti O Na Na O Ti O O Na Ti O Ti O O Na", "tags": "110101100111101110000000111110101111000111001001001010011001101110010001122221121222121211112112111212122211222112112211121112211222222211112212111111111111111111", "positions_angstrom": [[8.929, 2.74, 11.65], [8.125, 2.145, 13.002], [9.562, 9.841, 6.736], [10.171, 6.561, 11.521], [8.583, 8.67, 6.128], [10.494, 2.567, 12.016], [1.992, 3.073, 13.394], [3.155, 3.699, 8.291], [9.185, 4.072, 6.031], [3.185, 5.497, 11.584], [2.047, 10.297, 10.61], [0.603, 8.857, 12.165], [7.914, 8.095, 9.855], [2.905, 9.26, 8.024], [3.953, 8.554, 10.36], [5.737, 3.084, 10.322], [2.589, 9.061, 9.622], [1.441, 1.63, 7.727], [7.373, 2.01, 6.211], [2.531, 6.176, 7.741], [7.741, 3.559, 6.662], [5.068, 5.57, 8.021], [2.299, 7.861, 5.8], [6.284, 1.317, 8.482], [1.814, 10.009, 12.238], [1.273, 2.954, 10.009], [9.477, 8.531, 9.942], [3.252, 2.488, 11.356], [6.264, 0.26, 12.394], [8.574, 0.166, 7.753], [6.761, 9.258, 12.154], [7.752, 3.458, 8.318], [4.022, 8.24, 11.955], [6.967, 2.497, 9.404], [4.716, 3.112, 11.601], [6.619, 1.515, 13.346], [7.122, 0.737, 7.226], [2.515, 6.272, 6.123], [0.587, 4.054, 7.746], [3.235, 9.394, 12.756], [5.489, 2.59, 12.937], [3.545, 5.77, 10.063], [2.121, 0.061, 5.823], [1.067, 1.28, 6.158], [8.655, 5.904, 11.714], [4.037, 5.784, 5.646], [10.129, 0.573, 5.823], [1.473, 7.881, 9.886], [3.575, 5.255, 8.575], [0.416, 9.106, 7.248], [4.431, 4.637, 12.14], [7.108, 8.424, 6.827], [8.666, 4.321, 11.425], [5.492, 5.781, 6.46], [1.964, 9.177, 6.698], [7.09, 9.256, 10.584], [5.573, 8.105, 12.359], [1.657, 3.068, 8.463], [7.347, 8.009, 8.386], [1.621, 3.11, 11.66], [7.745, 6.658, 10.595], [6.373, 9.893, 6.667], [3.174, 6.905, 12.382], [1.76, 4.792, 11.726], [0.175, 7.955, 10.842], [0.985, 2.749, 5.449], [1.237, 5.369, 5.575], [8.164, 2.008, 10.413], [6.233, 7.219, 6.194], [6.572, 4.59, 6.134], [0.334, 4.105, 6.146], [7.884, 8.732, 13.143], [2.543, 6.755, 17.945], [2.398, 8.159, 21.731], [0.635, 3.226, 23.546], [4.147, 7.045, 22.018], [5.893, 5.639, 21.532], [7.622, 1.713, 19.881], [5.923, 1.832, 17.891], [7.651, 0.419, 23.483], [5.922, 0.298, 19.36], [4.143, 3.23, 23.544], [0.642, 0.417, 23.489], [4.141, 1.794, 22.019], [9.297, 1.358, 17.806], [0.647, 7.042, 22.024], [9.238, 5.634, 19.323], [7.639, 3.228, 23.542], [7.287, 4.651, 18.534], [7.579, 9.684, 19.38], [9.914, 9.261, 17.766], [2.056, 3.889, 18.225], [9.389, 4.378, 23.119], [1.369, 0.474, 13.436], [5.865, 5.702, 19.471], [2.385, 0.382, 21.534], [9.37, 10.49, 19.37], [2.36, 1.367, 17.865], [7.811, 2.717, 18.012], [2.389, 4.377, 23.119], [2.449, 0.147, 19.453], [5.891, 2.91, 21.724], [0.867, 8.009, 18.396], [4.14, 5.669, 23.485], [0.637, 1.792, 22.017], [4.153, 8.478, 23.546], [6.439, 5.221, 16.377], [0.671, 6.468, 19.852], [5.892, 4.379, 23.113], [7.647, 8.478, 23.544], [5.898, 8.162, 21.722], [4.178, 8.187, 18.204], [9.689, 3.811, 18.627], [9.39, 5.638, 21.538], [2.612, 5.397, 19.391], [4.824, 4.164, 16.667], [9.4, 9.63, 23.115], [9.4, 8.16, 21.731], [4.363, 4.307, 19.303], [0.636, 1.473, 19.798], [4.082, 1.566, 19.796], [0.652, 8.475, 23.551], [5.438, 9.699, 17.488], [3.984, 2.734, 17.791], [0.613, 2.456, 17.922], [7.642, 1.794, 22.013], [5.9, 9.627, 23.114], [7.638, 6.722, 19.946], [4.251, 9.505, 19.713], [5.894, 0.385, 21.532], [7.638, 5.671, 23.491], [7.647, 7.045, 22.018], [4.144, 0.419, 23.487], [2.388, 2.906, 21.734], [9.396, 0.385, 21.528], [2.383, 5.634, 21.536], [0.726, 9.36, 19.866], [8.066, 9.614, 15.989], [4.152, 6.868, 19.908], [5.771, 8.623, 14.914], [0.641, 5.667, 23.496], [2.398, 9.628, 23.119], [7.676, 3.65, 16.208], [9.389, 2.912, 21.726], [8.166, 6.104, 13.211], [5.796, 5.813, 14.556], [10.358, 8.054, 15.292], [1.916, 1.882, 14.723], [5.599, 6.7, 17.729], [4.243, 3.944, 14.451], [0.813, 6.875, 13.636], [9.735, 6.737, 17.755], [6.343, 9.985, 15.852], [6.485, 1.092, 14.875], [3.371, 2.168, 15.697], [9.688, 9.885, 14.006], [9.106, 8.115, 16.44], [7.746, 6.85, 15.813], [6.914, 7.188, 14.207], [0.553, 2.36, 15.858], [2.448, 9.226, 17.886], [9.253, 3.241, 14.728]]}, "structure_after_r2SCAN": {"cell_angstrom": [10.5, 10.5, 29.0], "elements": "Si O Si O O O O O O Si O O Si O O O Si O O O Si O O O Si O O O O O Si O Si Si Si Si Si Si O O O O O Si Si O O O Si O O Si O Si Si O O Si O Si O O O O Si O O O O O Si O O O O Hf O O O O Hf O O Hf O Hf Hf O O O O O Hf O Hf O Hf O Hf Hf Hf O Hf O Hf O Hf O Hf O O Hf O O Hf O Hf O O O O O O Hf Hf Hf Hf O O O O Hf O O O O O O O O O Hf O O O O O Ti O Na Na O Ti O O Na Ti O Ti O O Na", "tags": "110101100111101110000000111110101111000111001001001010011001101110010001122221121222121211112112111212122211222112112211121112211222222211112212111111111111111111", "positions_angstrom": [[8.986, 2.733, 11.608], [8.164, 2.179, 12.958], [9.562, 9.841, 6.736], [10.253, 6.549, 11.443], [8.583, 8.67, 6.128], [10.544, 2.561, 12.03], [2.054, 3.076, 13.406], [3.155, 3.699, 8.291], [9.185, 4.072, 6.031], [3.246, 5.466, 11.592], [2.119, 10.303, 10.592], [0.654, 8.863, 12.122], [7.953, 8.088, 9.842], [2.905, 9.26, 8.024], [4.006, 8.531, 10.34], [5.801, 3.05, 10.365], [2.643, 9.058, 9.617], [1.441, 1.63, 7.727], [7.373, 2.01, 6.211], [2.531, 6.176, 7.741], [7.741, 3.559, 6.662], [5.068, 5.57, 8.021], [2.299, 7.861, 5.8], [6.284, 1.317, 8.482], [1.881, 10.001, 12.212], [1.301, 2.961, 10.017], [9.516, 8.531, 9.899], [3.29, 2.476, 11.36], [6.353, 0.227, 12.419], [8.574, 0.166, 7.753], [6.83, 9.221, 12.157], [7.752, 3.458, 8.318], [4.085, 8.22, 11.936], [7.002, 2.475, 9.409], [4.764, 3.073, 11.629], [6.701, 1.495, 13.351], [7.122, 0.737, 7.226], [2.515, 6.272, 6.123], [0.587, 4.054, 7.746], [3.291, 9.37, 12.735], [5.513, 2.528, 12.971], [3.57, 5.746, 10.068], [2.121, 0.061, 5.823], [1.067, 1.28, 6.158], [8.753, 5.878, 11.648], [4.037, 5.784, 5.646], [10.129, 0.573, 5.823], [1.525, 7.886, 9.858], [3.575, 5.255, 8.575], [0.416, 9.106, 7.248], [4.495, 4.609, 12.15], [7.108, 8.424, 6.827], [8.753, 4.306, 11.316], [5.492, 5.781, 6.46], [1.964, 9.177, 6.698], [7.141, 9.246, 10.584], [5.625, 8.099, 12.358], [1.657, 3.068, 8.463], [7.347, 8.009, 8.386], [1.669, 3.103, 11.671], [7.801, 6.648, 10.577], [6.373, 9.893, 6.667], [3.246, 6.882, 12.376], [1.811, 4.784, 11.752], [0.221, 7.963, 10.797], [0.985, 2.749, 5.449], [1.237, 5.369, 5.575], [8.233, 1.975, 10.374], [6.233, 7.219, 6.194], [6.572, 4.59, 6.134], [0.334, 4.105, 6.146], [7.988, 8.67, 13.098], [2.88, 6.631, 17.909], [2.742, 8.021, 21.703], [0.979, 3.087, 23.518], [4.491, 6.907, 21.99], [6.236, 5.5, 21.504], [7.964, 1.585, 19.848], [6.249, 1.722, 17.868], [7.995, 0.28, 23.455], [6.26, 0.18, 19.331], [4.487, 3.091, 23.516], [0.985, 0.278, 23.461], [4.484, 1.656, 21.992], [9.634, 1.24, 17.79], [0.991, 6.904, 21.996], [9.575, 5.522, 19.291], [7.982, 3.09, 23.514], [7.616, 4.531, 18.5], [7.914, 9.563, 19.363], [10.23, 9.15, 17.728], [2.382, 3.777, 18.225], [9.733, 4.24, 23.091], [1.458, 0.474, 13.403], [6.206, 5.586, 19.441], [2.729, 0.244, 21.506], [9.696, 10.38, 19.348], [2.689, 1.25, 17.839], [8.147, 2.604, 17.97], [2.732, 4.239, 23.092], [2.786, 0.024, 19.422], [6.234, 2.772, 21.696], [1.194, 7.898, 18.356], [4.483, 5.531, 23.458], [0.98, 1.654, 21.989], [4.497, 8.339, 23.518], [6.758, 5.096, 16.349], [1.009, 6.349, 19.811], [6.236, 4.241, 23.086], [7.99, 8.34, 23.516], [6.241, 8.024, 21.695], [4.512, 8.067, 18.173], [10.01, 3.694, 18.616], [9.734, 5.5, 21.511], [2.948, 5.29, 19.364], [5.144, 4.04, 16.644], [9.744, 9.492, 23.087], [9.744, 8.022, 21.703], [4.698, 4.194, 19.265], [0.974, 1.346, 19.779], [4.417, 1.442, 19.773], [0.995, 8.336, 23.524], [5.778, 9.587, 17.488], [4.307, 2.634, 17.779], [0.942, 2.347, 17.917], [7.986, 1.656, 21.985], [6.243, 9.489, 23.086], [7.977, 6.593, 19.918], [4.587, 9.378, 19.687], [6.238, 0.247, 21.504], [7.982, 5.532, 23.463], [7.99, 6.907, 21.991], [4.487, 0.28, 23.46], [2.732, 2.768, 21.706], [9.739, 0.246, 21.5], [2.727, 5.496, 21.508], [1.057, 9.23, 19.828], [8.35, 9.515, 15.918], [4.492, 6.75, 19.877], [5.993, 8.553, 14.931], [0.985, 5.529, 23.468], [2.742, 9.489, 23.092], [8.01, 3.534, 16.176], [9.733, 2.774, 21.698], [8.331, 6.045, 13.173], [6.029, 5.749, 14.581], [10.627, 7.951, 15.235], [2.11, 1.852, 14.702], [5.926, 6.575, 17.698], [4.391, 4.0, 14.483], [0.958, 6.779, 13.517], [10.051, 6.63, 17.723], [6.621, 9.91, 15.836], [6.671, 1.041, 14.88], [3.585, 2.131, 15.636], [9.826, 9.789, 13.965], [9.406, 8.018, 16.412], [8.03, 6.757, 15.794], [7.144, 7.126, 14.226], [0.794, 2.318, 15.875], [2.782, 9.108, 17.859], [9.552, 3.159, 14.632]]}, "run_times": ["melt and quench of 2 cells with the learned potential PET-MAD, 64 runs (162 atoms): 1,758 to 5,861 s each on 4 vCPUs (AMD EPYC, Intel Xeon).", "r²SCAN relaxation, 127 runs (162 atoms): 90 to 885 s each on 16 vCPUs (AMD EPYC, Intel Xeon).", "HSE06 single point, 4 runs (162 atoms): 445 to 780 s each on 16 vCPUs (AMD EPYC, Intel Xeon)."]}